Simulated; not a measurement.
{"formula": "Rb3U3VS8", "space_group": "R-3m", "property": "plasma frequency and Fermi velocity", "method": {"name": "r²SCAN+rVV10", "program": "The DFT code and BoltzTraP2 26.3.1", "known_error": "In our tests on 28 metals, its plasma frequencies missed the measured ones by 13% in the median and were mostly too high, most of all in the magnets Fe and FeSn, at 1.7 and 2.6 times the measured."}, "notes": ["BoltzTraP2 interpolated the bands from 1156 irreducible k-points. The sums over the Fermi surface are at 300 K, without spin–orbit coupling. The plasma frequency is Drude's, unscreened. All electrons are taken to have one mean free path λ, which isn't calculated. Correlations that make electrons heavier are left out.", "In reality an actinide's 5f bands are much changed by spin–orbit coupling and by correlation, which are left out, so these figures are only a rough guide wherever those bands reach the Fermi level.", "These are the figures of the magnetic order that is given, and can change much with that order.", "The remaining notes are on the crystal's structure and ground state.", "A partly filled 5f shell has several states in r²SCAN, and a calculation can end in one that is up to 0.1 eV per atom above the lowest, with another gap and another ranking of the magnetic orders.", "The ground state's moments on uranium are the spins alone, without the orbital moments that spin–orbit coupling brings. The real moments on uranium, and their order, may be quite different, or they may vanish.", "r²SCAN puts the filled 5f levels of uranium too high and the empty ones too low, which can close a gap, and then makes its magnetic order unreliable.", "Without a U, r²SCAN+rVV10 can turn an insulating sulfide or selenide with moments into a metal, as r²SCAN did GaV₄S₈ in our tests, though most such metals had no gap in HSE06 either.", "r²SCAN+rVV10 can give a metal moments that are too large, or that the real one lacks, and can choose the wrong order."], "caution": "Some of these results are doubtful; see the notes after them.", "values": {"plasma_frequency_eV": 1.27, "rms_fermi_velocity_1e5_m_per_s": 2.68, "resistivity_times_mean_free_path_1e-16_ohm_m2": 83.0, "lowest_plasma_frequency_eV": 0.01, "highest_plasma_frequency_eV": 1.56, "resistivity_times_mean_free_path_along_best_axis_1e-16_ohm_m2": 55.3, "resistivity_times_mean_free_path_along_worst_axis_1e-16_ohm_m2": null, "spin_polarisation_of_current_percent": 100}, "structure": {"cell": {"a": 7.929, "c": 23.213}, "sites": [["Rb", "9d", 0.5, 0, 0.5], ["U", "9e", 0.5, 0, 0], ["V", "3a", 0, 0, 0], ["S", "6c", 0, 0, 0.2679], ["S", "18h", 0.1597, 0.8403, 0.0611]], "relaxed_in": "r²SCAN+rVV10", "starting_structure": "a calculated one from the Alexandria database"}, "ground_state": {"method": "r²SCAN+rVV10", "program": "dft", "energy_above_hull_meV_per_atom": 24, "magnetic_order": "ferromagnetic", "kind_of_order_is_decided_in_this_method": false}, "notes_on_the_results": {"notes": ["The plasma frequency is 1.56 eV in the ab plane and 0.01 along c, with a root mean square of 1.27.", "The resistivity times λ is 55.3 × 10⁻¹⁶ Ω m² in the ab plane and over 100000 along c, with a harmonic mean of 83.0. A product of over 999 isn't given as a value, since it is only rough, and the k-mesh's noise can make it far too low.", "The mean plasma frequency is 1.27 eV for the majority spin and 0.00 eV for the minority spin, which add in squares. In these sums the two spins have 0.24 and 0.00 states per eV and atom. With one relaxation time, the current's spin polarisation is 100%, in favour of the majority spin.", "A plasma frequency under 0.2 eV may be mostly the k-mesh's noise.", "The remaining notes are on the crystal's structure and ground state.", "The magnetic order is undecided, since the lowest states are too close to rank with confidence."]}, "run_times": {"this_property": ["r²SCAN+rVV10 single point with band energies, 10 runs (15 atoms, 400 k-points, spin-polarised): from 38 s (bands at 165 k-points) to 2.6 min (bands at 489 k-points) on 16 vCPUs, summing to 13 min.", "BoltzTraP2, band interpolation and Boltzmann transport, 5 runs (15 atoms, 6 bands): from 2 s (72 irreducible k-points) to 10 s (1,156 irreducible k-points) on 4 vCPUs (AMD EPYC), summing to 20 s.", "Together these used 3.5 vCPU-hours."]}}